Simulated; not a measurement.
{"formula": "GaP", "space_group": "F-43m", "property": "relaxed structure and ground state", "method": {"name": "HSEsol", "program": "dft", "in_general": "The crystal is relaxed with density functional theory in a plane-wave PAW code, using HSEsol, a hybrid of PBEsol with a quarter of exact exchange at short range, with spin. DFT starts from a learned potential's guess (PET-MAD or PET-OMat) where that lies near the starting structure, and from the starting structure too where the guess goes far. A few collinear magnetic orders are tried wherever a moment survives, and the relaxation keeps the starting symmetry unless such an order lowers it. All this is at 0 K, for perfectly ordered crystals, without zero-point energy, spin–orbit coupling, a Hubbard U or long-range dispersion forces. Here r²SCAN relaxes each crystal first and searches its magnetic orders. HSEsol then relaxes it again on a coarser k-mesh, and its energy is corrected to the usual mesh by the change that r²SCAN shows between the two. In HSE06, where we tested it, that leaves an error of about 2 meV per atom in an insulator, and up to 20 in a metal. Where both functionals give a crystal no moments and a gap of over 0.15 eV, and r²SCAN shows that the coarser mesh displaces its structure, that is corrected in the same way.", "caveats": ["HSEsol keeps HSE06's screening length, which HSE06's authors chose partly by its agreement with 13 solids' measured band gaps, and this crystal may have been among them."]}, "structure": {"cell": {"a": 5.424}, "sites": [["Ga", "4a", 0, 0, 0], ["P", "4c", 0.25, 0.25, 0.25]], "relaxed_in": "HSEsol", "starting_structure": "a measured one from the Crystallography Open Database", "before_relaxation": {"space_group": "F-43m", "cell": {"a": 5.45}, "sites": [["Ga", "4a", 0, 0, 0], ["P", "4c", 0.25, 0.25, 0.25]]}}, "values": {"volume_Å3_per_atom": 19.94, "density_g_per_cm3": 4.19, "formation_energy_eV_per_atom": -0.508, "band_gap_eV": 2.14, "least_direct_gap_eV": 2.83, "magnetic_order": "none"}, "measured": ["Measured at an unlisted temperature: a = 5.450 Å (Wyckoff, Crystal Structures, volume 1, 1963; COD 9008846). The relaxed volume is 1.4% smaller."], "notes_on_the_results": {"notes": ["Relaxed GaP: space group F-43m, 2 atoms in the primitive cell, 19.94 Å³ per atom, 4.19 g/cm³", "Neighbours: Ga has 4 P at 2.35 Å [GaP₄ tetrahedron]. P has 4 Ga at 2.35 Å. The shortest Ga–Ga distance is 3.84 Å.", "Formation energy: −0.508 eV per atom, from α-Ga (space group Cmce) and black P (space group Cmce; measured enthalpies start from red P or else from white P, which lies higher).", "Magnetism: no moments.", "r²SCAN had relaxed the crystal to 20.25 Å³ per atom.", "Band gap (HSEsol): 2.14 eV, indirect, from Γ to a point near k = (0.85, 0, 0). The least direct gap is 2.83 eV, at Γ. On this structure r²SCAN's gap is 1.81 eV, and its least direct gap is 2.50 eV. Here k is in the reciprocal axes of the conventional cell."]}, "run_times": {"this_calculation": ["r²SCAN single point, 4 runs (2 atoms): from 1 s (5×5×5 k-mesh) to 2 s (1,024 k-points) on 4 vCPUs (Intel Xeon), summing to 7 s.", "r²SCAN relaxation (2 atoms, 6×6×6 k-mesh, 3 steps): 3 s on 4 vCPUs (Intel Xeon).", "HSEsol relaxation (2 atoms, 5×5×5 k-mesh, 4 steps): 88 s on 16 vCPUs (Intel Xeon).", "r²SCAN single point with band energies, 3 runs (2 atoms, 6×6×6 k-mesh): from 1 s (bands at 8 k-points) to 5 s (bands at 69 k-points) on 4 vCPUs (Intel Xeon), summing to 8 s.", "HSEsol single point with band energies (2 atoms, 6×6×6 k-mesh, bands at 2 k-points): 14 s on 16 vCPUs (Intel Xeon).", "Together these used 28 vCPU-minutes."]}}